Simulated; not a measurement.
{"formula": "Hf3Ir3GaGe2", "space_group": "P-62m", "property": "Mössbauer parameters", "of": {"nucleus": "193Ir"}, "method": {"name": "r²SCAN", "program": "dft", "known_error": "These runs use's own PAW data, which differ from the ground state's."}, "notes": ["Spin–orbit coupling is left out, which can move the gradients at and beside Hf and Ir. In our tests it moved some heavy elements' by next to nothing, and Bi's in Bi₂Se₃ by over half."], "values": {"sites": {"Ir": {"isomer_shift_mm_per_s": -0.07, "quadrupole_splitting_mm_per_s": 1.02, "Vzz_1e21_V_per_m2": 6.53, "asymmetry": 0.26, "Vzz_axis": "at right angles to c"}}}, "structure": {"cell": {"a": 6.522, "c": 3.997}, "sites": [["Hf", "3f", 0.4306, 0, 0], ["Ir", "3g", 0.7536, 0, 0.5], ["Ga", "1a", 0, 0, 0], ["Ge", "2d", "1/3", "2/3", 0.5]], "relaxed_in": "r²SCAN", "starting_structure": "a calculated one, made by putting other elements into a structure from the Materials Project or the Crystallography Open Database and relaxing it with the learned potential PET-OMat"}, "ground_state": {"method": "r²SCAN", "program": "dft", "energy_above_hull_meV_per_atom": 0, "magnetic_order": "none"}, "notes_on_the_results": {"notes": ["The parameters are for atoms at rest. Velocities are for the γ ray of 73 keV. The splitting has the sign of eQVzz, for the ground level's tabulated quadrupole moment Q of +751 mb (Stone, IAEA, INDC(NDS)-0833, 2021).", "By Löwdin's projections in the DFT code, Ir's d orbitals hold 7.99 electrons, and dxy + dx²−y² − (dxz + dyz)/2 − dz² is +0.03, with z along the axis of Vzz. These counts move charge from anions to cations, so they compare only between sites with like neighbours, and to about 0.03 electron. A positive imbalance makes Vzz more positive, but uneven p orbitals, which aren't counted, often outweigh it.", "The isomer shift is against Ir metal, from the density at the nucleus by a straight line that is fitted to the measured shifts of 7 sites. So few sites make the known error itself unsure, and five of them are complex ions, which we calculated in salts of our own choice."]}, "run_times": {"this_property": ["r²SCAN single point with electric field gradients (9 atoms, 3,549 k-points): 3.0 min on 4 vCPUs (Intel Xeon).", "r²SCAN single point with electric field gradients on a coarser k-mesh as a check (9 atoms, 1,600 k-points): 74 s on 4 vCPUs (Intel Xeon).", "r²SCAN single point (9 atoms, 832 k-points): 48 s on 4 vCPUs (AMD EPYC).", "Together these used 20 vCPU-minutes."]}}